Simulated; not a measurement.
{"formula": "LiTlMnI4", "space_group": "I-4", "property": "effective masses", "method": {"name": "r²SCAN+U+rVV10 without spin–orbit coupling or phonons, as the bare bands' conductivity masses, averaged over each edge's carriers at 300 K", "program": "The DFT code and BoltzTraP2 26.3.1"}, "notes": ["A carrier's mass is the harmonic mean over directions.", "The distance to the next band is the least at one k-point, among the states within 0.1 eV of the edge.", "Spin–orbit coupling on its heavy atoms can change the masses markedly.", "The moments are held in their order, which a real crystal may have lost at 300 K. Another order, even of nearly the same energy, can halve or double a heavy mass.", "These masses can depend strongly on the U, and with the same U two codes differed by a quarter in one of our tests. Real carriers in such a crystal may hop as small polarons, which are left out.", "The remaining notes are on the crystal's structure and ground state.", "In our tests on five chlorides and bromides, the gap in r²SCAN with a U was up to 1.5 eV too narrow.", "With spin–orbit coupling a gap in r²SCAN+U+rVV10 is usually too narrow, so it needn't be nearer the real one than the gap without.", "r²SCAN+U+rVV10 can choose the wrong magnetic order, or give one to a crystal that really has none."], "caution": "Some of these results are doubtful; see the notes after them.", "structure": {"cell": {"a": 7.739, "c": 8.877}, "sites": [["Li", "2a", 0, 0, 0], ["Tl", "2b", 0, 0, 0.5], ["Mn", "2c", 0, 0.5, 0.25], ["I", "8g", 0.2002, 0.2224, 0.1612]], "relaxed_in": "r²SCAN+U+rVV10 (U = 1.7 eV on Mn)", "starting_structure": "a calculated one from the Alexandria database"}, "values": {"electron_mass_mₑ": 3.1, "electron_masses_by_direction_mₑ": {"in the ab plane": 3.3, "along c": 2.6}, "electron_density_of_states_mass_mₑ": 2.2, "effective_density_of_conduction_states_at_300_K_per_cm3": 8e+19, "distance_to_the_next_conduction_band_of_its_spin_eV": 0.08, "hole_mass_mₑ": 4.3, "hole_masses_by_direction_mₑ": {"in the ab plane": 3.5, "along c": 7.5}, "hole_density_of_states_mass_mₑ": 3.1, "effective_density_of_valence_states_at_300_K_per_cm3": 1.4e+20, "distance_to_the_next_valence_band_of_its_spin_eV": 0.25}, "ground_state": {"method": "r²SCAN+U+rVV10", "program": "dft", "energy_above_hull_meV_per_atom": 69, "magnetic_order": "antiferromagnetic"}, "notes_on_the_results": {"notes": ["The magnetic cell is twice as large as the crystal's primitive cell. That folds the bands, so the next band can be the same one, brought from another wavevector.", "The remaining notes are on the crystal's structure and ground state.", "The crystal's relaxation moved far from the starting structure.", "The spins lie 7.0 Å or more apart and hardly couple, so they would be paramagnetic at all but the lowest temperatures."], "on_the_method": {"known_error": "We have no test on magnets or on bands as narrow as its electrons' and holes', whose masses depend strongly on the functional and the U, and whose real carriers often hop as small polarons."}}, "run_times": {"this_property": ["r²SCAN+U+rVV10 single point with band energies, 5 runs (14 atoms, 96 k-points, spin-polarised): from 27 s (bands at 20 k-points) to 2.9 min (bands at 320 k-points) on 16 vCPUs, summing to 6.3 min.", "BoltzTraP2, band interpolation and Boltzmann transport (14 atoms, 16 bands, 161 irreducible k-points): 9 s on 4 vCPUs (AMD EPYC).", "Together these used 1.7 vCPU-hours."]}}